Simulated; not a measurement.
{"formula": "PdCrO4", "space_group": "I4_1md", "property": "magnetocrystalline anisotropy and orbital moments", "method": {"name": "r²SCAN with spin–orbit coupling, by second variation with a local stand-in for r²SCAN's exchange–correlation kernel in the spins' response", "program": "dft", "known_error": "On 20 ferromagnetic metals in our tests, given their measured structures and orders, it had the measured easy direction for 15 and the anisotropy constant within a factor of two for 10, but another order can reverse its sign."}, "notes": ["The finest k-mesh has 2,744 points, with 76 empty bands and a smearing of 0.1 eV.", "An element's sites are numbered as they come in the structure.", "The remaining notes are on the crystal's structure and ground state.", "Without a U, r²SCAN can turn an insulating oxide or halide with moments into a metal.", "r²SCAN can give a metal moments that are too large, or that the real one lacks, and can choose the wrong order."], "caution": "The crystal's structure or ground state is in some doubt; see the notes after the results.", "values": {"anisotropy_constant_MJ_per_m3": null}, "structure": {"cell": {"a": 6.316, "c": 6.012}, "sites": [["Pd", "4a", 0, 0, 0], ["Cr", "4a", 0, 0, 0.4937], ["O", "8b", 0, 0.3005, 0.5061], ["O", "8b", 0, 0.3096, 0.9893]], "relaxed_in": "r²SCAN", "starting_structure": "a calculated one from the Alexandria database"}, "ground_state": {"method": "r²SCAN", "program": "dft", "energy_above_hull_meV_per_atom": 33, "magnetic_order": "ferromagnetic"}, "notes_on_the_results": {"notes": ["None of the figures below is given as a value, since it is an oxide or a halide that comes out as a metal, which is often false and then spoils the anisotropy.", "Spin–orbit coupling is added to the collinear state by second variation. In r²SCAN the spin moments within atomic spheres are Pd 0.03, Cr 1.77, O1 −0.09 μB. The net spin moment gives μ₀M = 0.39 T.", "The spins come out lying in the plane at right angles to c. Along c they cost 0.111 meV per magnetic atom more, so K = −0.297 MJ/m³, to within about 0.012 from the k-points and their smearing.", "Orbital moments within atomic spheres, in second variation, with the spins along c and then along a, and positive where parallel to the atom's spin: Pd 0.006 and 0.002; Cr −0.027 and −0.029 μB.", "The remaining notes are on the crystal's structure and ground state.", "Another structure of this formula, one built by analogy with a form of NiCrO₄, in space group Cmcm, lies 11 meV per atom below the crystal."]}, "run_times": {"this_property": ["r²SCAN single point with force-theorem magnetic anisotropy, 2 runs (12 atoms, 7×7×7 k-mesh, spin-polarised): 35 s and 88 s (14×14×14 k-mesh for the non-self-consistent bands) on 16 vCPUs (AMD EPYC).", "pymatgen, Ewald sums of magnetic dipoles: 1 s on 4 vCPUs (AMD EPYC).", "Together these used 33 vCPU-minutes."]}}